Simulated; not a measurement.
{"formula": "ScHfFe2Al4", "space_group": "Pm", "property": "relaxed structure and formation energy", "method": {"name": "r²SCAN", "program": "dft", "known_error": "On magnetic metals in our tests, it missed measured formation enthalpies by 0.08 eV per atom and volumes by 2% on average. Its competing phases and elements may have used any of our builds. Put on one zero, their energies agreed within 0.13 meV per atom in nine of ten, but about one magnetic run in fifty ended in another state."}, "notes": ["A learned potential took the relaxation's first steps, and DFT finished it. No distortion of lower symmetry was looked for, except any that an order of spins or orbitals brings, so the crystal may be unstable against one.", "The values with spin–orbit coupling rest on a further run, with no atom moved and the spins started along c. All the others leave it out.", "The hull is built from a list of measured and predicted phases of these elements, in the same method. Most of those were relaxed by a learned potential and then loosely by DFT, which in a few left the potential's cell as it was.", "In our tests the cohesive energies of 22 transition metals missed by 0.4 eV per atom on average, and a compound carries its elements' errors in proportion.", "The states at the Fermi level are averaged over about 0.1 eV.", "A label such as Fe1 counts that element's sites, in the structure's order.", "Our list of phases has no other structure of this formula, so none was compared.", "r²SCAN puts the magnetic metals Cr, Fe and Co too low in energy beside many of their compounds, so one that has been made can seem unstable, most of all where that element is among its competing phases. In our tests, the formation energies of CoSb, Co₂P, Zr₂Co, HfCo₂, FeGe, FeSi and Cr₃Si lay about 0.1 to 0.2 eV per atom above measured ones, but those of Pt's alloys with Cr or Fe (CrPt₃, FePt, FePt₃ and Fe₃Pt) lay about as far below.", "r²SCAN can give a metal moments that are too large, or that the real one lacks, and can choose the wrong order."], "caution": "Some of these results are doubtful; see the notes after them.", "values": {"formation_energy_eV_per_atom": -0.328, "energy_above_hull_meV_per_atom": 101, "cohesive_energy_eV_per_atom": 4.59, "band_gap_eV": 0.0, "states_at_fermi_level_per_eV_per_atom": 0.51, "unenhanced_sommerfeld_coefficient_mJ_per_K2_per_mol_of_atoms": 1.2, "density_g_per_cm3": 5.71, "volume_Å3_per_atom": 16.11, "magnetic_order": "antiferromagnetic", "kind_of_order_is_decided_in_this_method": true, "net_moment_μB_per_formula_unit": 0.0, "formation_energy_with_spin_orbit_eV_per_atom": -0.328, "band_gap_with_spin_orbit_eV": 0.0, "states_at_fermi_level_with_spin_orbit_per_eV_per_atom": 0.51, "dimensions_of_bonding": 3, "is_polar": true, "nearest_neighbours_Å": {"Fe–Al": 2.46, "Hf–Fe": 2.69, "Sc–Fe": 2.69}, "neighbours": {"Sc": "5 Fe (2 at 2.69 to 2.80 and 3 at 3.15 to 3.47 Å), 10 Al at 2.89 to 3.20 Å and 2 Hf at 3.53 Å", "Hf": "5 Fe (2 at 2.69 to 2.77 and 3 at 3.18 to 3.46 Å), 10 Al at 2.90 to 3.21 Å and 2 Sc at 3.53 Å", "Fe1": "6 Al (2 at 2.48, 2 at 2.51 and 2 at 2.53 Å) and 3 Sc (1 at 2.69, 1 at 2.80 and 1 at 3.15 Å)", "Fe2": "6 Al (2 at 2.46, 2 at 2.49 and 2 at 2.55 Å) and 3 Hf (1 at 2.69, 1 at 2.77 and 1 at 3.18 Å)", "Al1": "3 Fe (1 at 2.48, 1 at 2.49 and 1 at 2.55 Å), 3 Al (1 at 2.56, 1 at 2.76 and 1 at 2.87 Å), 2 Sc at 2.89 and 2.93 Å and 3 Hf (1 at 3.06, 1 at 3.16 and 1 at 3.21 Å)", "Al2": "3 Fe (1 at 2.46, 1 at 2.51 and 1 at 2.53 Å), 3 Al (1 at 2.58, 1 at 2.76 and 1 at 2.87 Å), 2 Hf at 2.90 and 2.92 Å and 3 Sc (1 at 3.05, 1 at 3.18 and 1 at 3.20 Å)"}, "shortest_distances_of_other_pairs_Å": {"Fe–Fe": 3.77}, "lowest_mixture_of_other_formulas": [{"formula": "ScFe6Al6", "space_group": "Immm", "share_of_atoms": 0.325, "formation_energy_eV_per_atom": -0.339, "structure_is_from": "the Materials Project"}, {"formula": "ScAl2", "space_group": "Fd-3m", "share_of_atoms": 0.3, "formation_energy_eV_per_atom": -0.53, "structure_is_from": "the Materials Project"}, {"formula": "Hf2FeAl3", "space_group": "P6_3/mmc", "share_of_atoms": 0.263, "formation_energy_eV_per_atom": -0.466, "structure_is_from": "Alexandria"}, {"formula": "Hf2Fe3Al", "space_group": "P6_3/mmc", "share_of_atoms": 0.113, "formation_energy_eV_per_atom": -0.335, "structure_is_by_analogy": true}], "energy_above_that_mixture_meV_per_atom": 101}, "structure": {"cell": {"a": 4.147, "b": 6.453, "c": 5.161, "beta": 111.1}, "sites": [["Sc", "1a", 0, 0, 0], ["Hf", "1b", 0.1317, 0.5, 0.296], ["Fe", "1a", 0.2415, 0, 0.5577], ["Fe", "1b", 0.8997, 0.5, 0.7369], ["Al", "2c", 0.4503, 0.3014, 0.871], ["Al", "2c", 0.6869, 0.1999, 0.4272]], "relaxed_in": "r²SCAN", "before_relaxation": {"source": "a calculated one from the Open Quantum Materials Database", "space_group": "Amm2", "cell": {"a": 6.732, "b": 3.986, "c": 9.448}, "sites": [["Sc", "2a", 0, 0, 0], ["Hf", "2b", 0.5, 0, 0.1389], ["Fe", "2a", 0, 0, 0.2773], ["Fe", "2b", 0.5, 0, 0.8598], ["Al", "4c", 0.1966, 0, 0.7143], ["Al", "4c", 0.3037, 0, 0.4246]]}}, "notes_on_the_results": {"notes": ["The crystal's relaxation began in space group Amm2 with 8 atoms in the primitive cell, and didn't keep that symmetry.", "The formation energy is relative to hcp Sc (ferromagnetic in r²SCAN, unlike the real metal; the moments lower that metal by about 40 meV per Sc atom), hcp Hf, ferromagnetic bcc Fe and fcc Al.", "Against the structure on which the magnetic orders were first compared, the lowest one's relaxation strains the crystal by up to 3.8% and shifts atoms by up to 0.15 Å."]}, "run_times": {"relaxation_and_ground_state": ["The learned potential PET-OMat, first guess at the structure, which DFT may not use (8 atoms): 12 s on 4 vCPUs (AMD EPYC).", "r²SCAN single point, 11 runs (8 atoms): from 10 s (240 k-points, light settings) to 26 s (384 k-points, spin-polarised, light settings) on 4 vCPUs (AMD EPYC), summing to 3.8 min.", "r²SCAN single point, 19 runs (spin-polarised): from 7 s (16 atoms, 120 k-points, light settings) to 56 s (32 atoms, 96 k-points, light settings) on 16 vCPUs, summing to 6.8 min.", "r²SCAN relaxation, 6 runs (spin-polarised): from 26 s (8 atoms, 288 k-points, 7 steps) to 1.9 min (32 atoms, 80 k-points, 8 steps) on 16 vCPUs, summing to 5.6 min.", "r²SCAN single point with band energies (16 atoms, 350 k-points, bands at 270 k-points, spin-polarised): 3.2 min on 16 vCPUs (Intel Xeon).", "r²SCAN single point with density of states (16 atoms, 72 k-points, 576-point k-mesh for the density of states, spin-polarised): 32 s on 16 vCPUs (AMD EPYC).", "r²SCAN+SOC single point with density of states (16 atoms, 72 k-points, 576-point k-mesh for the density of states): 89 s on 16 vCPUs (Intel Xeon).", "Together these used 5.0 vCPU-hours."]}}